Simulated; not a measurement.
{"formula": "Ca2Ir", "space_group": "I4/mcm", "property": "optical response and colour of a metal", "method": {"name": "r²SCAN", "program": "dft", "known_error": "In our tests on 21 metals, its reflectance near 633 nm missed the measured one by 4 percentage points in the median, but by 19 to 28 in copper, TiN and AuAl₂, and in an earlier test by 38 in VN."}, "notes": ["The spectrum is that of independent particles, without local fields or spin–orbit coupling. The free electrons' damping isn't calculated, but taken as 0.1 eV. The transitions between bands are smeared by 0.1 eV, and their lifetimes, which would smooth peaks and dips, are left out.", "A reflectance is a flat surface's at normal incidence, and the colour is that of its mirror reflection in daylight. They and ε are means over polarisations. The film is free-standing and has that mean ε, and the sunlight is AM1.5G. The sphere is far smaller than the wavelength, and a value for a range is a mean over photon energy. The dip is the lowest clear local minimum from 390 to 750 nm, and its place is only rough.", "The lowest plasmon is taken as the first energy at which ε₁ rises through zero with an ε₂ under 2, or under 5 if that zero is sharp. The strongest peak of energy loss can lie far higher. Over 8 eV ε₁ often grazes zero, so the plasmon can be many eV wide, and another zero could have counted. Its energy hasn't been tested against measurement."], "structure": {"cell": {"a": 6.996, "c": 6.167}, "sites": [["Ca", "8h", 0.187, 0.687, 0], ["Ir", "4a", 0, 0, 0.25]], "relaxed_in": "r²SCAN", "starting_structure": "a calculated one from the Alexandria database"}, "values": {"unscreened_plasma_energy_of_free_electrons_eV": 4.19, "least_unscreened_plasma_energy_over_polarisations_eV": 3.46, "polarisation_of_plasmon_and_onset": "along c", "lowest_plasmon_eV": 8.9, "interband_onset_eV": null, "reflectance_percent": {"450 nm": 40, "550 nm": 40, "633 nm": 44, "650 nm": 44}, "permittivity_at_633_nm": {"ε1": 0.13, "ε2": 11}, "dip_in_reflectance": {"wavelength_nm": 470, "reflectance_percent": 39}, "interband_ε2": {"0.5 eV": 18, "0.75 eV": 17, "1 eV": 19, "1.25 eV": 22, "1.5 eV": 11, "2 eV": 11, "3 eV": 10, "5 eV": 4.6}, "colour_CIELAB": {"L*": 70, "a*": 3, "b*": 2, "C*": 3}, "sunlight_absorbed_by_an_opaque_piece_percent": 48, "daylight_through_a_10_nm_film_percent": 40, "width_of_hyperbolic_range_eV": 0.0, "absorption_of_a_small_sphere_in_water_um2_per_um3": {"400 to 700 nm": 21, "700 to 1350 nm": 9.5}, "mean_interband_ε2_from_800_to_2500_nm": 18}, "ground_state": {"method": "r²SCAN", "program": "dft", "energy_above_hull_meV_per_atom": 53, "magnetic_order": "none"}, "notes_on_the_results": {"notes": ["The free electrons' plasma energy is 4.19 eV (3.5 across c and 5.4 along c). The plasmon is given for light polarised along c, where the crystal conducts best. That polarisation's ε₁ first rises through zero at 1.67 eV, but with an ε₂ of 7.2 that is too damped to count as a plasmon. The lowest zero that is sharp, or has little loss, is the plasmon at 8.90 eV.", "Up to 8 eV, the mean ε₂ of the transitions between bands has a local peak of 25 at 1.2 eV. For light polarised along c, the ε₂ of the transitions between bands is already over 1 at 0.3 eV, the lowest energy that is looked at, so no onset is given. A clear window, in which it stays under 1 just above the plasmon, is looked for only where the plasmon lies under 5 eV.", "At 633 nm, by axis, ε is −0.73 + 12i across c and 1.9 + 11i along c. Depending on the polarisation, it reflects 46% across c and 40% along c, a contrast of 6 points.", "The absorption of a small sphere of it in water has no strong, clear peak between 0.5 and 5 eV, but rises to 107 μm² per μm³ by 5 eV. The sphere's plasmon needs ε₁ near −3.5 and a small ε₂.", "From 2.74 eV to 3.24 eV, ε₁ is negative for one polarisation and positive for another, and that is the widest of several such stretches. But to count as hyperbolic it has to be larger in size than ε₂ in both, and no such range is 0.05 eV wide. Within that stretch it comes nearest at 3.04 eV, where ε is 2.1 + 10i across c and −2.3 + 11i along c."]}, "run_times": {"this_property": ["r²SCAN single point with independent-particle optics (6 atoms, 8×8×8 k-mesh, 111 bands, k·p interpolation between the k-points): 86 s on 4 vCPUs (AMD EPYC)."]}}